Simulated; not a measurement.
{"formula": "Co(NH3)3(CN)3", "space_group": "R-3", "property": "spin–orbit splittings at the band edges", "method": {"name": "r²SCAN with spin–orbit coupling", "program": "dft", "known_error": "In our tests on 11 semiconductors with no atom heavier than tellurium, r²SCAN's split-off energies were typically 5% under the measured ones (in Carrier and Wei, arXiv:cond-mat/0403409), while its gaps are usually too narrow, and its spin splittings have had only one test against measurement (Sakano et al., arXiv:1205.3005)."}, "notes": ["The bands, and so the gap, were made self-consistent with spin–orbit coupling, with no atom moved.", "The crystal has an inversion, which with time reversal keeps every level twofold, so no band's spins are split.", "Coordinates of k are in the reciprocal axes of the conventional cell.", "The remaining notes are on the crystal's structure and ground state.", "In a crystal of molecules, the gap in r²SCAN+rVV10 was typically 35 to 45% narrower than by G₀W₀ in our tests.", "r²SCAN puts the magnetic metals Cr, Fe and Co too low in energy beside many of their compounds, so this crystal's energy above the hull may be too high."], "structure": {"cell": {"a": 10.746, "c": 10.573}, "sites": [["Co", "3a", 0, 0, 0], ["Co", "3b", 0, 0, 0.5], ["C", "18f", 0.0144, 0.1495, 0.1006], ["N", "18f", 0.0249, 0.1595, 0.6081], ["N", "18f", 0.0249, 0.2424, 0.1646], ["H", "18f", 0.0111, 0.7779, 0.4337], ["H", "18f", 0.0307, 0.8755, 0.3091], ["H", "18f", 0.0983, 0.871, 0.6331]], "relaxed_in": "r²SCAN+rVV10", "starting_structure": "a measured one from the Crystallography Open Database"}, "values": {"r²SCAN_gap_without_the_coupling_eV": 3.71, "r²SCAN_gap_with_the_coupling_eV": 3.64, "valence_top_at": "near k = (0, 0, 1)", "conduction_bottom_at": "zone-boundary point k = (0.5, 0.5, 0)", "valence_spin_splitting_meV": 0, "valence_spin_splitting_coefficient_α_eV_Å": 0, "conduction_spin_splitting_meV": 0, "conduction_spin_splitting_coefficient_α_eV_Å": 0}, "ground_state": {"method": "r²SCAN+rVV10", "program": "dft", "energy_above_hull_meV_per_atom": 64, "magnetic_order": "none"}, "notes_on_the_results": {"notes": ["Without the coupling, neither edge is a threefold level that lies clear of the other bands, so no split-off energy is given."]}, "run_times": {"this_property": ["r²SCAN single point, 2 runs (38 atoms): 7 s (54 k-points) and 13 s (128 k-points) on 16 vCPUs (Intel Xeon).", "r²SCAN single point with band energies, 2 runs (38 atoms, 54 k-points): 8 s (bands at 26 k-points) and 9 s (bands at 32 k-points) on 16 vCPUs (Intel Xeon).", "r²SCAN+SOC single point with band energies (38 atoms, 54 k-points, with a search for the band edges over many further k-points): 18 s on 16 vCPUs (Intel Xeon).", "Together these used 15 vCPU-minutes."]}}